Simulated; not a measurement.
{"formula": "Ba2YCu3O7", "space_group": "Pmmm", "property": "the optical frequencies, with the atoms that move in each", "method": {"name": "lattice dynamics at Γ, starting from the crystal as relaxed in r²SCAN", "program": "our DFT code", "run_in": "r²SCAN", "as_run": ["Our DFT code calculated the vibrations at Γ from displacements in r²SCAN, for the relaxed crystal, in its magnetic order."], "in_general": "The harmonic frequencies at the zone centre of the primitive cell are calculated in the ground state's own method and magnetic order, for a metal or an insulator. They leave out the longitudinal shift, anharmonicity and the rest of the zone, so they can't show that a crystal is stable. Against 15 or more crystals' measurements, r²SCAN's and HSE06's highest frequency was typically 2 or 3% off, more if soft. Our DFT code gives the force constants, or VASP the forces on displaced atoms, from which our own scripts take them. The scripts impose the crystal's symmetry and the acoustic sum rule, and find the modes.", "caveats": ["The ground state's runs didn't search the filling of the open d or f shell, so a state of lower energy, perhaps with a gap, may have been missed."]}, "notes": ["Our DFT code calculated the vibrations at Γ from displacements in r²SCAN, for the relaxed crystal, in its magnetic order."], "values": {"lowest_optical_vibration_at_Γ_in_cm⁻¹": 63, "highest_vibration_at_Γ_without_the_longitudinal_shift_in_cm⁻¹": 576}, "structure": {"cell": {"a": 3.82, "b": 3.868, "c": 11.638}, "sites": [["Ba", "2q", 0, 0, 0.318], ["Y", "1a", 0, 0, 0], ["Cu", "1h", 0.5, 0.5, 0.5], ["Cu", "2t", 0.5, 0.5, 0.1455], ["O", "1d", 0.5, 0, 0.5], ["O", "2r", 0, 0.5, 0.1222], ["O", "2s", 0.5, 0, 0.1223], ["O", "2t", 0.5, 0.5, 0.3411]], "relaxed_in": "r²SCAN", "starting_structure": "a measured one from the Crystallography Open Database"}, "notes_on_the_results": {"notes": ["Optical vibrations at Γ in cm⁻¹, each with the element that has the largest share of its kinetic energy: 63 (82% Ba), 78 (31% Y), 79 (85% Ba), 79 (30% Y), 106 (88% O), 109 (55% Cu), 118 (77% Ba), 137 (65% Cu), 139 (67% Cu), 144 (76% Cu), 146 (35% Cu), 147 (61% Cu), 154 (53% Cu), 176 (54% Y), 182 (54% Y), 188 (64% Y), 210 (99% O), 216 (93% O), 247 (83% O), 281 (80% O), 307 (98% O), 319 (80% O), 342 (82% O), 342 (100% O), 355 (84% O), 362 (77% O), 365 (85% O), 381 (88% O), 415 (99% O), 470 (92% O), 486 (99% O), 532 (90% O), 539 (90% O), 560 (72% O), 569 (87% O), 576 (88% O).", "Each element's frequency in cm⁻¹, if one of its atoms moved in every primitive cell, all in step, with the other atoms held, as a root mean square over sites and directions: Ba 103, Y 163, Cu 237 and O 378. That leaves out the forces between an atom and its own copies, the nearest 3.8 Å away, so an atom that moved alone could be far faster. The root mean square of all the frequencies at Γ, with the three acoustic ones as zero, is 306 cm⁻¹."]}, "run_times": {"this_calculation": ["Our DFT code, r²SCAN finite-difference Γ-point phonons with their ground state (26 atoms, 243 k-points, spin-polarised): 92 min on 16 vCPUs (Intel Xeon)."]}}